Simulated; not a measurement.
{"series": "The ions of RhCp(CO)L (L neutral), in the gas", "what_changes": "the ligand L", "about": "These values are gathered from the members' own records, and the series may have further members that aren't given here. A pair of members is compared in the methods that have both. The methods disagree on it if two put it in opposite orders, each by more than any stated margin, and it's otherwise too close to tell if one is within that margin. Signs are counted likewise. A percentage is null where the mean size is within the margin. Agreement between methods doesn't show that they're right.", "quantities": [{"quantity": "the vertical ionisation energy, in eV", "methods_and_checks": ["Single points in PySCF, in a triple-zeta basis with diffuse functions (quadruple zeta for CCSD(T)), on ωB97X-D3(BJ) structures, with a shared spin–orbit shift and, unless the value is vertical, zero-point energy. A member may never have been made. The check that follows covers only the members that are marked as within it. On 24 measured vertical ionisation energies of transition metals' compounds (d⁰ and d¹⁰ halides and oxides, metallocenes and two carbonyls), ωB97M-V is off by a mean of 0.22 eV (2.3%), which passes the limit of 5% that was set beforehand, as do its trends."], "members": [{"member": "RhCp(C2H4)(CO) (L = C2H4, ethylene)", "ωB97M-V": 7.51, "PBE0-D3(BJ)": 7.46, "r²SCAN-D4": 7.45, "B2GP-PLYP-D3(BJ)": 7.54}, {"member": "RhCp(vtms)(CO) (L = vtms, vinyltrimethylsilane)", "ωB97M-V": 7.39, "PBE0-D3(BJ)": 7.32, "r²SCAN-D4": 7.29, "B2GP-PLYP-D3(BJ)": 7.43}, {"member": "RhCp(C2Me2)(CO) (L = C2Me2, 2-butyne)", "ωB97M-V": 7.24, "PBE0-D3(BJ)": 7.18, "r²SCAN-D4": 7.15, "B2GP-PLYP-D3(BJ)": 7.26}, {"member": "RhCp(CO)(N2) (L = N2, dinitrogen)", "ωB97M-V": 7.19, "PBE0-D3(BJ)": 7.21, "r²SCAN-D4": 7.25, "B2GP-PLYP-D3(BJ)": 7.27}, {"member": "RhCp(CO)(CNMe) (L = CNMe, methyl isocyanide)", "ωB97M-V": 6.73, "PBE0-D3(BJ)": 6.71, "r²SCAN-D4": 6.7, "B2GP-PLYP-D3(BJ)": 6.81}, {"member": "RhCp(CO)(PF3) (L = PF3, trifluorophosphine)", "ωB97M-V": 7.78, "PBE0-D3(BJ)": 7.72, "r²SCAN-D4": 7.68, "B2GP-PLYP-D3(BJ)": 7.82}, {"member": "RhCp(CO)(PH3) (L = PH3, phosphine)", "ωB97M-V": 7.01, "PBE0-D3(BJ)": 6.94, "r²SCAN-D4": 6.93, "B2GP-PLYP-D3(BJ)": 7.07}, {"member": "RhCp(CO)(PMe3) (L = PMe3, trimethylphosphine)", "ωB97M-V": 6.67, "PBE0-D3(BJ)": 6.58, "r²SCAN-D4": 6.57, "B2GP-PLYP-D3(BJ)": 6.76}, {"member": "RhCp(CO)(NMe3) (L = NMe3, trimethylamine)", "ωB97M-V": 6.28, "PBE0-D3(BJ)": 6.19, "r²SCAN-D4": 6.16, "B2GP-PLYP-D3(BJ)": 6.35}, {"member": "RhCp(CO)(py) (L = py, pyridine)", "ωB97M-V": 6.19, "PBE0-D3(BJ)": 6.15, "r²SCAN-D4": 6.14, "B2GP-PLYP-D3(BJ)": 6.29}, {"member": "RhCp(CO)(NCMe) (L = NCMe, acetonitrile)", "ωB97M-V": 6.27, "PBE0-D3(BJ)": 6.27, "r²SCAN-D4": 6.28, "B2GP-PLYP-D3(BJ)": 6.41}, {"member": "RhCp(CO)(OH2) (L = OH2, aqua)", "ωB97M-V": 6.59, "PBE0-D3(BJ)": 6.52, "r²SCAN-D4": 6.48, "B2GP-PLYP-D3(BJ)": 6.64}, {"member": "RhCp(CO)(thf) (L = thf, tetrahydrofuran)", "ωB97M-V": 6.32, "PBE0-D3(BJ)": 6.24, "r²SCAN-D4": 6.21, "B2GP-PLYP-D3(BJ)": 6.38}, {"member": "RhCp(CO)(SMe2) (L = SMe2, dimethyl sulfide)", "ωB97M-V": 6.64, "PBE0-D3(BJ)": 6.57, "r²SCAN-D4": 6.56, "B2GP-PLYP-D3(BJ)": 6.72}], "agreement": {"margin": 0.05, "all methods": {"on_each_member's_sign": {"agree": 14, "disagree": 0}, "on_each_pair's_order": {"agree": 82, "disagree": 0, "too_close_to_tell": 9}}, "PBE0-D3(BJ) against ωB97M-V": {"on_each_member's_sign": {"agree": 14, "disagree": 0}, "on_each_pair's_order": {"agree": 84, "disagree": 0, "too_close_to_tell": 7}, "mean_difference": -0.0536, "mean_absolute_difference_as_percent_of_the_mean_size": 0.8, "mean_absolute_difference_in_changes_between_members_as_percent_of_their_mean_size": 6.0}, "r²SCAN-D4 against ωB97M-V": {"on_each_member's_sign": {"agree": 14, "disagree": 0}, "on_each_pair's_order": {"agree": 83, "disagree": 0, "too_close_to_tell": 8}, "mean_difference": -0.0686, "mean_absolute_difference_as_percent_of_the_mean_size": 1.1, "mean_absolute_difference_in_changes_between_members_as_percent_of_their_mean_size": 9.1}, "B2GP-PLYP-D3(BJ) against ωB97M-V": {"on_each_member's_sign": {"agree": 14, "disagree": 0}, "on_each_pair's_order": {"agree": 84, "disagree": 0, "too_close_to_tell": 7}, "mean_difference": 0.0671, "mean_absolute_difference_as_percent_of_the_mean_size": 1.0, "mean_absolute_difference_in_changes_between_members_as_percent_of_their_mean_size": 6.0}}}, {"quantity": "the adiabatic ionisation energy, in eV", "methods_and_checks": ["Single points in PySCF, in a triple-zeta basis with diffuse functions (quadruple zeta for CCSD(T)), on ωB97X-D3(BJ) structures, with a shared spin–orbit shift and, unless the value is vertical, zero-point energy. A member may never have been made. Each ion has the lowest form that any start reached. Other isomers weren't searched for, and may lie lower. The check that follows covers only the members that are marked as within it. On 23 measured adiabatic ionisation energies of transition metals' compounds (small oxides, carbonyls, Cp compounds and three monofluorides), ωB97M-V is off by a mean of 0.22 eV (2.9%), which passes the limit of 5% that was set beforehand, as do its trends."], "members": [{"member": "RhCp(C2H4)(CO) (L = C2H4, ethylene)", "ωB97M-V": 7.03, "PBE0-D3(BJ)": 7.09, "r²SCAN-D4": 7.15, "B2GP-PLYP-D3(BJ)": 7.28}, {"member": "RhCp(vtms)(CO) (L = vtms, vinyltrimethylsilane)", "ωB97M-V": 6.76, "PBE0-D3(BJ)": 6.8, "r²SCAN-D4": 6.83, "B2GP-PLYP-D3(BJ)": 7.03}, {"member": "RhCp(C2Me2)(CO) (L = C2Me2, 2-butyne)", "ωB97M-V": 6.67, "PBE0-D3(BJ)": 6.74, "r²SCAN-D4": 6.78, "B2GP-PLYP-D3(BJ)": 6.91}, {"member": "RhCp(CO)(N2) (L = N2, dinitrogen)", "ωB97M-V": 6.88, "PBE0-D3(BJ)": 7.02, "r²SCAN-D4": 7.13, "B2GP-PLYP-D3(BJ)": 7.13}, {"member": "RhCp(CO)(CNMe) (L = CNMe, methyl isocyanide)", "ωB97M-V": 6.43, "PBE0-D3(BJ)": 6.51, "r²SCAN-D4": 6.59, "B2GP-PLYP-D3(BJ)": 6.69}, {"member": "RhCp(CO)(PF3) (L = PF3, trifluorophosphine)", "ωB97M-V": 7.34, "PBE0-D3(BJ)": 7.35, "r²SCAN-D4": 7.39, "B2GP-PLYP-D3(BJ)": 7.56}, {"member": "RhCp(CO)(PH3) (L = PH3, phosphine)", "ωB97M-V": 6.66, "PBE0-D3(BJ)": 6.68, "r²SCAN-D4": 6.74, "B2GP-PLYP-D3(BJ)": 6.89}, {"member": "RhCp(CO)(PMe3) (L = PMe3, trimethylphosphine)", "ωB97M-V": 6.29, "PBE0-D3(BJ)": 6.26, "r²SCAN-D4": 6.31, "B2GP-PLYP-D3(BJ)": 6.53}, {"member": "RhCp(CO)(NMe3) (L = NMe3, trimethylamine)", "ωB97M-V": 6.02, "PBE0-D3(BJ)": 5.99, "r²SCAN-D4": 6.03, "B2GP-PLYP-D3(BJ)": 6.17}, {"member": "RhCp(CO)(py) (L = py, pyridine)", "ωB97M-V": 5.93, "PBE0-D3(BJ)": 5.95, "r²SCAN-D4": 6.01, "B2GP-PLYP-D3(BJ)": 6.11}, {"member": "RhCp(CO)(NCMe) (L = NCMe, acetonitrile)", "ωB97M-V": 6.0, "PBE0-D3(BJ)": 6.08, "r²SCAN-D4": 6.15, "B2GP-PLYP-D3(BJ)": 6.23}, {"member": "RhCp(CO)(OH2) (L = OH2, aqua)", "ωB97M-V": 6.22, "PBE0-D3(BJ)": 6.23, "r²SCAN-D4": 6.29, "B2GP-PLYP-D3(BJ)": 6.39}, {"member": "RhCp(CO)(thf) (L = thf, tetrahydrofuran)", "ωB97M-V": 5.93, "PBE0-D3(BJ)": 5.92, "r²SCAN-D4": 5.96, "B2GP-PLYP-D3(BJ)": 6.09}, {"member": "RhCp(CO)(SMe2) (L = SMe2, dimethyl sulfide)", "ωB97M-V": 6.31, "PBE0-D3(BJ)": 6.32, "r²SCAN-D4": 6.38, "B2GP-PLYP-D3(BJ)": 6.52}], "agreement": {"margin": 0.05, "all methods": {"on_each_member's_sign": {"agree": 14, "disagree": 0}, "on_each_pair's_order": {"agree": 83, "disagree": 0, "too_close_to_tell": 8}}, "PBE0-D3(BJ) against ωB97M-V": {"on_each_member's_sign": {"agree": 14, "disagree": 0}, "on_each_pair's_order": {"agree": 85, "disagree": 0, "too_close_to_tell": 6}, "mean_difference": 0.0336, "mean_absolute_difference_as_percent_of_the_mean_size": 0.7, "mean_absolute_difference_in_changes_between_members_as_percent_of_their_mean_size": 10.6}, "r²SCAN-D4 against ωB97M-V": {"on_each_member's_sign": {"agree": 14, "disagree": 0}, "on_each_pair's_order": {"agree": 83, "disagree": 0, "too_close_to_tell": 8}, "mean_difference": 0.0907, "mean_absolute_difference_as_percent_of_the_mean_size": 1.4, "mean_absolute_difference_in_changes_between_members_as_percent_of_their_mean_size": 13.8}, "B2GP-PLYP-D3(BJ) against ωB97M-V": {"on_each_member's_sign": {"agree": 14, "disagree": 0}, "on_each_pair's_order": {"agree": 87, "disagree": 0, "too_close_to_tell": 4}, "mean_difference": 0.219, "mean_absolute_difference_as_percent_of_the_mean_size": 3.4, "mean_absolute_difference_in_changes_between_members_as_percent_of_their_mean_size": 8.7}}}, {"quantity": "the adiabatic electron affinity, in eV", "methods_and_checks": ["Single points in PySCF, in a triple-zeta basis with diffuse functions (quadruple zeta for CCSD(T)), on ωB97X-D3(BJ) structures, with a shared spin–orbit shift and, unless the value is vertical, zero-point energy. A member may never have been made. Each ion has the lowest form that any start reached. Other isomers weren't searched for, and may lie lower. The check that follows covers only the members that are marked as within it. On 36 measured adiabatic electron affinities of transition metals' compounds (mostly oxides and carbonyls, with only two halides), ωB97M-V is off by a mean of 0.20 eV (9.8%), which passes the limit of 12% that was set beforehand, as do its trends."], "members": [{"member": "RhCp(C2H4)(CO) (L = C2H4, ethylene)", "ωB97M-V": 0.14, "PBE0-D3(BJ)": 0.18, "r²SCAN-D4": 0.32, "B2GP-PLYP-D3(BJ)": 0.13}, {"member": "RhCp(vtms)(CO) (L = vtms, vinyltrimethylsilane)", "ωB97M-V": 0.33, "PBE0-D3(BJ)": 0.36, "r²SCAN-D4": 0.52, "B2GP-PLYP-D3(BJ)": 0.28}, {"member": "RhCp(C2Me2)(CO) (L = C2Me2, 2-butyne)", "note": "RhCp(C2Me2)(CO)⁻ has 2 stretched or broken Rh–C bonds (3.12, 3.44 Å). So this value isn't comparable with an intact ion's.", "ωB97M-V": 0.08, "PBE0-D3(BJ)": 0.19, "r²SCAN-D4": 0.36, "B2GP-PLYP-D3(BJ)": 0.01}, {"member": "RhCp(CO)(N2) (L = N2, dinitrogen)", "note": "RhCp(CO)(N2)⁻ has 1 stretched or broken Rh–N bond (4.03 Å). Without the long bond, its pieces are C6H5ORh (Hirshfeld charge -1.00) and N2 (Hirshfeld charge +0.00). So this value isn't comparable with an intact ion's. The methods disagree on the form of RhCp(CO)(N2)⁻: another is lower in r²SCAN-D4, by up to 0.32 eV.", "ωB97M-V": 0.58, "PBE0-D3(BJ)": 0.43, "r²SCAN-D4": 0.41, "B2GP-PLYP-D3(BJ)": 0.51}, {"member": "RhCp(CO)(CNMe) (L = CNMe, methyl isocyanide)", "ωB97M-V": 0.06, "PBE0-D3(BJ)": 0.19, "r²SCAN-D4": 0.42, "B2GP-PLYP-D3(BJ)": 0.12}, {"member": "RhCp(CO)(PF3) (L = PF3, trifluorophosphine)", "ωB97M-V": 0.71, "PBE0-D3(BJ)": 0.76, "r²SCAN-D4": 0.92, "B2GP-PLYP-D3(BJ)": 0.77}, {"member": "RhCp(CO)(PH3) (L = PH3, phosphine)", "ωB97M-V": 0.18, "PBE0-D3(BJ)": 0.26, "r²SCAN-D4": 0.42, "B2GP-PLYP-D3(BJ)": 0.25}, {"member": "RhCp(CO)(PMe3) (L = PMe3, trimethylphosphine)", "note": "In ωB97M-V the anion lies above the neutral and a free electron, so it's at best metastable.", "ωB97M-V": -0.16, "PBE0-D3(BJ)": -0.11, "r²SCAN-D4": 0.05, "B2GP-PLYP-D3(BJ)": -0.11}, {"member": "RhCp(CO)(NMe3) (L = NMe3, trimethylamine)", "ωB97M-V": 0.13, "PBE0-D3(BJ)": 0.13, "r²SCAN-D4": 0.24, "B2GP-PLYP-D3(BJ)": 0.09}, {"member": "RhCp(CO)(py) (L = py, pyridine)", "ωB97M-V": 0.39, "PBE0-D3(BJ)": 0.48, "r²SCAN-D4": 0.55, "B2GP-PLYP-D3(BJ)": 0.33}, {"member": "RhCp(CO)(NCMe) (L = NCMe, acetonitrile)", "note": "RhCp(CO)(NCMe)⁻ has 1 stretched or broken Rh–N bond (3.17 Å), 1 stretched or broken C–C bond (3.30 Å), 1 new Rh–C contact at a bonding distance (2.01 Å) and 1 new C–C contact at a bonding distance (1.52 Å). So this value isn't comparable with an intact ion's. That form came from a start with a ligand already split, which anions with most other ligands didn't have.", "ωB97M-V": 1.23, "PBE0-D3(BJ)": 1.18, "r²SCAN-D4": 1.21, "B2GP-PLYP-D3(BJ)": 0.82}, {"member": "RhCp(CO)(OH2) (L = OH2, aqua)", "note": "RhCp(CO)(OH2)⁻ has 1 stretched or broken Rh–O bond (3.44 Å). Without the long bond, its pieces are C6H5ORh (Hirshfeld charge -0.89) and OH2 (Hirshfeld charge -0.11). So this value isn't comparable with an intact ion's.", "ωB97M-V": 1.16, "PBE0-D3(BJ)": 1.27, "r²SCAN-D4": 1.33, "B2GP-PLYP-D3(BJ)": 1.3}, {"member": "RhCp(CO)(thf) (L = thf, tetrahydrofuran)", "note": "RhCp(CO)(thf)⁻ has 1 stretched or broken Rh–O bond (4.43 Å). Without the long bond, its pieces are C6H5ORh (Hirshfeld charge -0.90) and C4H8O (Hirshfeld charge -0.11). So this value isn't comparable with an intact ion's.", "ωB97M-V": 0.82, "PBE0-D3(BJ)": 0.91, "r²SCAN-D4": 0.95, "B2GP-PLYP-D3(BJ)": 0.88}, {"member": "RhCp(CO)(SMe2) (L = SMe2, dimethyl sulfide)", "note": "RhCp(CO)(SMe2)⁻ has 1 stretched or broken C–S bond (3.28 Å) and 1 new C–C contact at a bonding distance (1.53 Å). So this value isn't comparable with an intact ion's. That form came from a start with a ligand already split, which anions with most other ligands didn't have.", "ωB97M-V": 0.85, "PBE0-D3(BJ)": 0.87, "r²SCAN-D4": 0.92, "B2GP-PLYP-D3(BJ)": 0.43}], "agreement": {"margin": 0.05, "all methods": {"on_each_member's_sign": {"agree": 12, "disagree": 0, "too_close_to_tell": 2}, "on_each_pair's_order": {"agree": 68, "disagree": 9, "too_close_to_tell": 14}}, "PBE0-D3(BJ) against ωB97M-V": {"on_each_member's_sign": {"agree": 14, "disagree": 0}, "on_each_pair's_order": {"agree": 80, "disagree": 2, "too_close_to_tell": 9}, "mean_difference": 0.0429, "mean_absolute_difference_as_percent_of_the_mean_size": 14.7, "mean_absolute_difference_in_changes_between_members_as_percent_of_their_mean_size": 15.9}, "r²SCAN-D4 against ωB97M-V": {"on_each_member's_sign": {"agree": 13, "disagree": 0, "too_close_to_tell": 1}, "on_each_pair's_order": {"agree": 72, "disagree": 5, "too_close_to_tell": 14}, "mean_difference": 0.151, "mean_absolute_difference_as_percent_of_the_mean_size": 36.7, "mean_absolute_difference_in_changes_between_members_as_percent_of_their_mean_size": 28.1}, "B2GP-PLYP-D3(BJ) against ωB97M-V": {"on_each_member's_sign": {"agree": 13, "disagree": 0, "too_close_to_tell": 1}, "on_each_pair's_order": {"agree": 76, "disagree": 4, "too_close_to_tell": 11}, "mean_difference": -0.0493, "mean_absolute_difference_as_percent_of_the_mean_size": 23.0, "mean_absolute_difference_in_changes_between_members_as_percent_of_their_mean_size": 33.8}}}, {"quantity": "the peak of the total cross section for ionisation by electrons, in Å²", "methods_and_checks": ["The binary-encounter-Bethe (BEB) model, on PySCF's Hartree–Fock orbitals with its threshold moved to DFT's ionisation energy, or on G₀W₀'s levels from ωB97X-D3(BJ). Both have core potentials beyond Ne. On 1 measured peak cross section of a transition metal's compound, BEB on Hartree–Fock's levels is off by 0.30 Å² (2.0%), but that is too few to judge."], "members": [{"member": "RhCp(C2H4)(CO) (L = C2H4, ethylene)", "BEB on Hartree–Fock's levels": 23.4, "BEB on G₀W₀'s levels": 27.8}, {"member": "RhCp(vtms)(CO) (L = vtms, vinyltrimethylsilane)", "BEB on Hartree–Fock's levels": 34.5, "BEB on G₀W₀'s levels": 40.9}, {"member": "RhCp(C2Me2)(CO) (L = C2Me2, 2-butyne)", "BEB on Hartree–Fock's levels": 28.1, "BEB on G₀W₀'s levels": 33.3}, {"member": "RhCp(CO)(N2) (L = N2, dinitrogen)", "BEB on Hartree–Fock's levels": 21.0, "BEB on G₀W₀'s levels": 24.8}, {"member": "RhCp(CO)(CNMe) (L = CNMe, methyl isocyanide)", "BEB on Hartree–Fock's levels": 25.1, "BEB on G₀W₀'s levels": 29.9}, {"member": "RhCp(CO)(PF3) (L = PF3, trifluorophosphine)", "BEB on Hartree–Fock's levels": 22.3, "BEB on G₀W₀'s levels": 26.8}, {"member": "RhCp(CO)(PH3) (L = PH3, phosphine)", "BEB on Hartree–Fock's levels": 23.2, "BEB on G₀W₀'s levels": 27.5}, {"member": "RhCp(CO)(PMe3) (L = PMe3, trimethylphosphine)", "BEB on Hartree–Fock's levels": 30.9, "BEB on G₀W₀'s levels": 36.7}, {"member": "RhCp(CO)(NMe3) (L = NMe3, trimethylamine)", "BEB on Hartree–Fock's levels": 29.8, "BEB on G₀W₀'s levels": 35.5}, {"member": "RhCp(CO)(py) (L = py, pyridine)", "BEB on Hartree–Fock's levels": 31.4, "BEB on G₀W₀'s levels": 37.5}, {"member": "RhCp(CO)(NCMe) (L = NCMe, acetonitrile)", "BEB on Hartree–Fock's levels": 25.8, "BEB on G₀W₀'s levels": 30.7}, {"member": "RhCp(CO)(OH2) (L = OH2, aqua)", "BEB on Hartree–Fock's levels": 21.8, "BEB on G₀W₀'s levels": 26.1}, {"member": "RhCp(CO)(thf) (L = thf, tetrahydrofuran)", "BEB on Hartree–Fock's levels": 30.6, "BEB on G₀W₀'s levels": 36.4}, {"member": "RhCp(CO)(SMe2) (L = SMe2, dimethyl sulfide)", "BEB on Hartree–Fock's levels": 28.3, "BEB on G₀W₀'s levels": 33.7}], "agreement": {"BEB on G₀W₀'s levels against BEB on Hartree–Fock's levels": {"on_each_member's_sign": {"agree": 14, "disagree": 0}, "on_each_pair's_order": {"agree": 91, "disagree": 0}, "mean_difference": 5.1, "mean_absolute_difference_as_percent_of_the_mean_size": 19.0, "mean_absolute_difference_in_changes_between_members_as_percent_of_their_mean_size": 18.7}}}, {"quantity": "the mean static electronic polarisability, in Å³", "methods_and_checks": ["ωB97M-V without its VV10 term, in PySCF, with all electrons in x2c-TZVPPall and diffuse functions. The polarisability is the electronic part alone, from the dipole in small static fields. The check that follows covers only the members that are marked as within it. On 16 measured polarisabilities (of hydrides, halides, three metallocenes and OsO4), ωB97M-V is off by a mean of 0.31 Å³ (3.6%), which passes the limit of 6% that was set beforehand, as do its trends."], "members": [{"member": "RhCp(C2H4)(CO) (L = C2H4, ethylene)", "ωB97M-V": 18.7}, {"member": "RhCp(vtms)(CO) (L = vtms, vinyltrimethylsilane)", "ωB97M-V": 27.8}, {"member": "RhCp(C2Me2)(CO) (L = C2Me2, 2-butyne)", "ωB97M-V": 22.4}, {"member": "RhCp(CO)(N2) (L = N2, dinitrogen)", "ωB97M-V": 17.6}, {"member": "RhCp(CO)(CNMe) (L = CNMe, methyl isocyanide)", "ωB97M-V": 20.9}, {"member": "RhCp(CO)(PF3) (L = PF3, trifluorophosphine)", "ωB97M-V": 18.5}, {"member": "RhCp(CO)(PH3) (L = PH3, phosphine)", "ωB97M-V": 19.4}, {"member": "RhCp(CO)(PMe3) (L = PMe3, trimethylphosphine)", "ωB97M-V": 24.7}, {"member": "RhCp(CO)(NMe3) (L = NMe3, trimethylamine)", "ωB97M-V": 22.2}, {"member": "RhCp(CO)(py) (L = py, pyridine)", "ωB97M-V": 25.3}, {"member": "RhCp(CO)(NCMe) (L = NCMe, acetonitrile)", "ωB97M-V": 20.9}, {"member": "RhCp(CO)(OH2) (L = OH2, aqua)", "ωB97M-V": 16.6}, {"member": "RhCp(CO)(thf) (L = thf, tetrahydrofuran)", "ωB97M-V": 22.8}, {"member": "RhCp(CO)(SMe2) (L = SMe2, dimethyl sulfide)", "ωB97M-V": 22.6}]}]}